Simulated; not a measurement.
{"formula": "RaSr2Po3", "space_group": "P-3m1", "property": "relaxed structure and formation energy", "method": {"name": "r²SCAN+rVV10", "program": "our DFT code", "known_error": "On compounds with a large volume per atom in our tests, it missed measured formation enthalpies by 0.06 eV per atom and volumes by 1.7% on average."}, "notes": ["A learned potential took the relaxation's first steps, and DFT finished it. No distortion of lower symmetry was looked for, except any that an order of spins or orbitals brings, so the crystal may be unstable against one.", "The values with spin–orbit coupling rest on a further run, with no atom moved. All the others leave it out. In our tests on six compounds, our DFT code and VASP differed by 0.01 eV per atom on average in the coupling's effect on the formation energy.", "The hull is built from a list of measured and predicted phases of these elements, in the same method. Most of those were relaxed by a learned potential and then loosely by DFT, which in a few left the potential's cell as it was.", "Without spin–orbit coupling, which lowers free atoms of Tl, Pb, Bi and Po, the cohesive energy is too high.", "The density takes Po's mass number as 209.", "A label such as Po1 counts that element's sites, in the structure's order.", "Our list of phases has no other structure of this formula, so none was compared.", "Nearly all the compounds of Po and Ra from which the hull is built are copies of like elements' compounds, so a missing competing phase is likelier than usual.", "Polonium and radium have no stable isotopes, so this crystal is radioactive.", "Without spin–orbit coupling, the gap in r²SCAN+rVV10 of a compound of Pb, Bi or Po can be far wider than the real one, as it is in PbTe and Bi₂Te₃.", "With spin–orbit coupling a gap in r²SCAN+rVV10 is usually too narrow, so it needn't be nearer the real one than the gap without."], "structure": {"cell": {"a": 4.938, "c": 12.134}, "sites": [["Ra", "1a", 0, 0, 0], ["Sr", "2d", "1/3", "2/3", 0.3418], ["Po", "1b", 0, 0, 0.5], ["Po", "2d", "1/3", "2/3", 0.8156]], "relaxed_in": "r²SCAN+rVV10", "before_relaxation": {"source": "a guess, made by putting other elements into another crystal's structure, with its cell estimated from like compounds, by learned potentials and a fit to DFT's volumes", "space_group": "P-3m1", "cell": {"a": 4.95, "c": 12.114}, "sites": [["Ra", "1a", 0, 0, 0], ["Sr", "2d", "1/3", "2/3", 0.339], ["Po", "1b", 0, 0, 0.5], ["Po", "2d", "1/3", "2/3", 0.811]]}}, "values": {"formation_energy_eV_per_atom": -1.748, "energy_above_hull_meV_per_atom": 13, "cohesive_energy_eV_per_atom": 3.9, "band_gap_eV": 1.86, "gap_is_direct": false, "least_direct_gap_eV": 2.15, "density_g_per_cm3": 6.66, "volume_Å3_per_atom": 42.7, "magnetic_order": "none", "formation_energy_with_spin_orbit_eV_per_atom": -1.647, "band_gap_with_spin_orbit_eV": 1.13, "least_direct_gap_with_spin_orbit_eV": 1.44, "dimensions_of_bonding": 3, "is_polar": false, "nearest_neighbours_Å": {"Sr–Po": 3.43, "Ra–Po": 3.62}, "neighbours": {"Ra": "6 Po at 3.62 Å [octahedron, angles 86 to 94°]", "Sr": "6 Po (3 at 3.43 and 3 at 3.44 Å) [octahedron]", "Po1": "6 Sr at 3.44 Å [octahedron]", "Po2": "3 Sr at 3.43 Å and 3 Ra at 3.62 Å"}, "lowest_mixture_of_other_formulas": [{"formula": "SrPo", "space_group": "Fm-3m", "share_of_atoms": 0.667, "formation_energy_eV_per_atom": -1.764}, {"formula": "RaPo", "space_group": "Fm-3m", "share_of_atoms": 0.333, "formation_energy_eV_per_atom": -1.755, "structure_is_by_analogy": true}], "energy_above_that_mixture_meV_per_atom": 13}, "notes_on_the_results": {"notes": ["The formation energy is relative to bcc Ra, fcc Sr (ferromagnetic in r²SCAN+rVV10, unlike the real metal; the moments lower that metal by about 8 meV per Sr atom) and simple cubic Po.", "The relaxed crystal is itself among the listed phases, one built by analogy with a form of BaSr₂Te₃.", "No moments survive from a start with parallel spins.", "The band gap is indirect, from Γ to M. The least direct gap lies at Γ."]}, "run_times": {"relaxation_and_ground_state": ["The learned potential PET-MAD, first guess at the structure, which DFT may not use (6 atoms): 20 s on 4 vCPUs (Intel Xeon).", "Our DFT code, r²SCAN+rVV10 single point, 2 runs (6 atoms): 15 s (36 k-points) and 33 s (50 k-points, spin-polarised) on 4 vCPUs (Intel Xeon).", "Our DFT code, r²SCAN+rVV10 relaxation (6 atoms, 50 k-points, 15 steps): 3.1 min on 4 vCPUs (Intel Xeon).", "Our DFT code, r²SCAN+rVV10 relaxation (6 atoms, 144 k-points, 3 steps): 17 s on 16 vCPUs (Intel Xeon).", "Our DFT code, r²SCAN+rVV10 single point with band energies, 2 runs (6 atoms, 50 k-points): 22 s (bands at 20 k-points) and 28 s (bands at 51 k-points) on 4 vCPUs (Intel Xeon).", "Our DFT code, r²SCAN+rVV10+SOC single point with band energies (6 atoms, 36 k-points, bands at 9 k-points): 89 s on 4 vCPUs (Intel Xeon).", "Our DFT code, r²SCAN+rVV10+SOC single point with band energies (6 atoms, 36 k-points, with a search for the band edges over many further k-points): 2.3 min on 16 vCPUs (Intel Xeon).", "Together these used 67 vCPU-minutes."]}}